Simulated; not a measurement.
{"formula": "Rb2Cu2NpTe4", "space_group": "C2/m", "property": "effective masses", "method": {"name": "r²SCAN+rVV10 without spin–orbit coupling or phonons, as the bare bands' conductivity masses, averaged over each edge's carriers at 300 K", "program": "The DFT code and BoltzTraP2 26.3.1", "known_error": "We have no test on magnets or on f bands, whose masses depend strongly on the functional."}, "notes": ["A carrier's mass is the harmonic mean over directions.", "The distance to the next band is the least at one k-point, among the states within 0.1 eV of the edge.", "The masses are averaged over magnetic domains.", "The moments are held in their order, which a real crystal may have lost at 300 K. Another order, even of nearly the same energy, can halve or double a heavy mass.", "Values are capped at 50 mₑ. A heavier mass is only rough, and the interpolation's noise can make it far too light.", "In reality an actinide's 5f bands are much changed by spin–orbit coupling and by correlation, which are left out, so the figures for any edge that is made of them are only a rough guide.", "The remaining notes are on the crystal's structure and ground state.", "A partly filled 5f shell has several states in r²SCAN, and a calculation can end in one that is up to 0.1 eV per atom above the lowest, with another gap and another ranking of the magnetic orders.", "The ground state's moments on neptunium are the spins alone, without the orbital moments that spin–orbit coupling brings. The real moments on neptunium, and their order, may be quite different, or they may vanish.", "r²SCAN+rVV10 can choose the wrong magnetic order, or give one to a crystal that really has none."], "caution": "Some of these results are doubtful; see the notes after them.", "values": {"electron_mass_mₑ": 2.9, "electron_masses_by_direction_mₑ": {"at 3° from a": 1.2, "along b": 6.5, "at 3° from the normal to the ab plane": 16}, "electron_density_of_states_mass_mₑ": 4.5, "effective_density_of_conduction_states_at_300_K_per_cm3": 2.4e+20, "distance_to_the_next_conduction_band_of_its_spin_eV": 0.04, "hole_mass_mₑ": 0.98, "hole_masses_by_direction_mₑ": {"along b": 0.34, "along a": 7.4, "normal to the ab plane": "over 50"}, "hole_density_of_states_mass_mₑ": 3.6, "effective_density_of_valence_states_at_300_K_per_cm3": 1.7e+20, "distance_to_the_next_valence_band_of_its_spin_eV": 0.27}, "structure": {"cell": {"a": 15.854, "b": 4.36, "c": 8.569, "beta": 109.13}, "sites": [["Rb", "4i", 0.1356, 0, 0.5588], ["Cu", "4i", 0.3188, 0, 0.0111], ["Np", "2a", 0, 0, 0], ["Te", "4i", 0.2005, 0, 0.1729], ["Te", "4i", 0.4776, 0, 0.2355]], "relaxed_in": "r²SCAN+rVV10", "starting_structure": "a calculated one from the Alexandria database"}, "ground_state": {"method": "r²SCAN+rVV10", "program": "dft", "energy_above_hull_meV_per_atom": 3, "magnetic_order": "antiferromagnetic"}, "notes_on_the_results": {"notes": ["Holes: 0.34 mₑ along b, 7.42 along a and 1500 normal to the ab plane, with a harmonic mean of 0.98. Their density-of-states mass, with all bands and valleys, is 3.60 mₑ. At the edge's own wavevector, the next band of its spin lies 0.39 eV lower. Among the states within 0.1 eV of the edge, that vertical distance falls to about 0.27 eV.", "The gap of these bands, 0.25 eV, is well under HSE06's, 0.61, so their edges may be other states than the real ones, or have other shapes.", "The magnetic cell is twice as large as the crystal's primitive cell. That folds the bands, so the next band can be the same one, brought from another wavevector.", "The remaining notes are on the crystal's structure and ground state.", "The ground state's band edges weren't searched for again with spin–orbit coupling, so its gap with that may be too wide.", "In r²SCAN+rVV10, a gap as narrow as this crystal's is often half the real one, or less."]}, "run_times": {"this_property": ["r²SCAN+rVV10 single point with band energies, 5 runs (18 atoms, 200 k-points, spin-polarised): from 7.3 min (bands at 271 k-points) to 11 min (bands at 294 k-points) on 16 vCPUs (Intel Xeon), summing to 42 min.", "BoltzTraP2, band interpolation and Boltzmann transport (18 atoms, 10 bands, 583 irreducible k-points): 9 s on 4 vCPUs (Intel Xeon).", "Together these used 11 vCPU-hours."]}}